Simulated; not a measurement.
{"formula": "YO", "space_group": "R-3m", "property": "optical response and colour of a metal", "method": {"name": "r²SCAN", "program": "dft", "known_error": "In our tests on 21 metals, its reflectance near 633 nm missed the measured one by 4 percentage points in the median, but by 19 to 28 in copper, TiN and AuAl₂, and in an earlier test by 38 in VN."}, "notes": ["The spectrum is that of independent particles, without local fields or spin–orbit coupling. The free electrons' damping isn't calculated, but taken as 0.1 eV. The transitions between bands are smeared by 0.1 eV, and their lifetimes, which would smooth peaks and dips, are left out.", "A reflectance is a flat surface's at normal incidence, and the colour is that of its mirror reflection in daylight. They and ε are means over polarisations. The film is free-standing and has that mean ε, and the sunlight is AM1.5G. The sphere is far smaller than the wavelength, and a value for a range is a mean over photon energy.", "The lowest plasmon is taken as the first energy at which ε₁ rises through zero with an ε₂ under 2, or under 5 if that zero is sharp. The strongest peak of energy loss can lie far higher."], "caution": "The crystal's structure or ground state is in some doubt; see the notes after the results.", "structure": {"cell": {"a": 3.596, "c": 19.363}, "sites": [["Y", "3a", 0, 0, 0], ["Y", "3b", 0, 0, 0.5], ["O", "6c", 0, 0, 0.1131]], "relaxed_in": "r²SCAN", "starting_structure": "a calculated one from the Alexandria database"}, "values": {"unscreened_plasma_energy_of_free_electrons_eV": 2.09, "least_unscreened_plasma_energy_over_polarisations_eV": 0.74, "polarisation_of_plasmon_and_onset": "across c", "lowest_plasmon_eV": 3.61, "interband_onset_eV": null, "width_of_clear_window_above_plasmon_eV": 1.26, "reflectance_percent": {"450 nm": 45, "550 nm": 45, "633 nm": 39, "650 nm": 38}, "permittivity_at_633_nm": {"ε1": 1.7, "ε2": 10}, "interband_ε2": {"0.5 eV": 27, "0.75 eV": 14, "1 eV": 9.9, "1.25 eV": 8.2, "1.5 eV": 7.5, "2 eV": 10, "3 eV": 2.7, "5 eV": 1.8}, "colour_CIELAB": {"L*": 73, "a*": -6, "b*": -2, "C*": 6}, "sunlight_absorbed_by_an_opaque_piece_percent": 59, "daylight_through_a_10_nm_film_percent": 48, "width_of_hyperbolic_range_eV": 0.94, "absorption_of_a_small_sphere_in_water_um2_per_um3": {"400 to 700 nm": 40, "700 to 1350 nm": 8.3}, "mean_interband_ε2_from_800_to_2500_nm": 12}, "ground_state": {"method": "r²SCAN", "program": "dft", "energy_above_hull_meV_per_atom": 88, "magnetic_order": "none"}, "notes_on_the_results": {"notes": ["The free electrons' plasma energy is 2.09 eV (2.5 across c and 0.7 along c). The plasmon is given for light polarised across c, where the crystal conducts best. That polarisation's ε₁ first rises through zero at 1.49 eV, but with an ε₂ of 11 that is too damped to count as a plasmon. The lowest zero that is sharp, or has little loss, is the plasmon at 3.61 eV. By axis, the lowest plasmons are: 3.61 eV (a zero at 1.49 eV is too damped) across c and none under 8 eV (a zero at 0.21 eV is too damped) along c.", "Up to 8 eV, the mean ε₂ of the transitions between bands has local peaks of 10 at 2.0 eV, 3.8 at 6.0 eV and 4.5 at 7.2 eV. For light polarised across c, the ε₂ of the transitions between bands is already over 1 at 0.3 eV, the lowest energy that is looked at, so no onset is given. But it falls under 1 higher up. Counting only energies below 5 eV, it stays there longest from 3.25 eV, and that stretch ends at 4.87 eV. It stays under 1 from the plasmon up to 4.87 eV, which is a clear window of 1.26 eV.", "At 633 nm, by axis, ε is −0.50 + 14i across c and 6.2 + 3.1i along c. Depending on the polarisation, it reflects 48% across c and 21% along c, a contrast of 27 points.", "Between 0.5 and 5 eV, a small sphere of it in water absorbs with its most prominent peak at 3.06 eV, where its cross-section for each volume is 87 μm² per μm³ and ε is −2.3 + 1.9i for the polarisation that absorbs most. The sphere's plasmon needs ε₁ near −3.5 and a small ε₂.", "From 2.41 eV to 3.35 eV the crystal is hyperbolic: ε₁ is negative for one polarisation and positive for another, and in both larger in size than ε₂. The loss matters least at 2.60 eV, where ε is −4.9 + 3.5i across c and 5.5 + 2.6i along c. Its lower end is set by the negative ε₁, and just beyond it ε is −7.1 + 7.1i across c. Its upper end is set by the negative ε₁, and just beyond it ε is −0.75 + 0.76i across c.", "The remaining notes are on the crystal's structure and ground state.", "The ground state's bands, in r²SCAN, touch or overlap only slightly, and that functional can close a real gap."]}, "run_times": {"this_property": ["r²SCAN single point with independent-particle optics (4 atoms, 864 k-points, 32 empty bands): 7.4 min on 4 vCPUs (AMD EPYC)."]}}